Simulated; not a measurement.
{"formula": "NbCrSi", "space_group": "P-62m", "property": "magnetic ordering temperature, exchange couplings and magnons", "method": {"name": "r²SCAN linear response, with a classical Monte Carlo", "program": "The DFT code and UppASD 6.0.2"}, "notes": ["These values belong to the calculated collinear order, which may well not be the real one, and another order would have others.", "The spins are turned slightly, with all the electrons free to relax, and the energy is mapped on E = −Σ J e·e over pairs of unit vectors, so a positive J favours parallel spins.", "The magnons are from linear spin-wave theory without anisotropy, and the long waves depend too much on distant couplings to be settled. The higher magnons would be broadened by the electrons' spin flips.", "The Curie–Weiss temperature is much rougher than an ordering temperature, and can have the wrong sign where couplings compete.", "A coupling's neighbours are the number of such pairs that an atom of its first site has, on average.", "The remaining notes are on the crystal's structure and ground state.", "r²SCAN can give a metal moments that are too large, or that the real one lacks, and can choose the wrong order."], "caution": "Some of these results are doubtful; see the notes after them.", "values": {"curie_temperature_K": null, "mean_field_temperature_K": 664, "curie_weiss_temperature_K": 664, "model_keeps_the_order": true, "magnon_bandwidth_meV": 329, "mean_spins_with_what_they_induce_μB": {"Cr": 2.19}, "chief_couplings": [{"pair": "Cr–Cr", "distance_Å": 2.74, "neighbours": 2, "J_meV": 4.4}, {"pair": "Cr–Cr", "distance_Å": 3.65, "neighbours": 2, "J_meV": 53.3}, {"pair": "Cr–Cr", "distance_Å": 4.32, "neighbours": 4, "J_meV": 6.2}, {"pair": "Cr–Cr", "distance_Å": 4.56, "neighbours": 4, "J_meV": -16.0}, {"pair": "Cr–Cr", "distance_Å": 5.65, "neighbours": 8, "J_meV": 11.3}, {"pair": "Cr–Cr", "distance_Å": 6.47, "neighbours": 6, "J_meV": 3.5}, {"pair": "Cr–Cr", "distance_Å": 7.29, "neighbours": 2, "J_meV": -7.8}]}, "structure": {"cell": {"a": 6.467, "c": 3.646}, "sites": [["Nb", "3f", 0.4157, 0, 0], ["Cr", "3g", 0.7552, 0, 0.5], ["Si", "1a", 0, 0, 0], ["Si", "2d", "1/3", "2/3", 0.5]], "relaxed_in": "r²SCAN", "starting_structure": "a calculated one from the Materials Project"}, "ground_state": {"method": "r²SCAN", "program": "dft", "energy_above_hull_meV_per_atom": null, "magnetic_order": "ferromagnetic"}, "notes_on_the_results": {"notes": ["In this calculation it is a metal. The moment on Nb (0.30 μB) counts as induced, and not as a spin. Induced moments are by Hirshfeld's partitioning.", "All of one atom's couplings add up to: Cr +172 meV. The model fades them out between 12 and 24 Å, and each sum is of the faded ones, though the chief couplings are given whole.", "This order isn't quite stable in the model, but cooling it in UppASD finds nothing that is lower by a thousandth of its energy.", "In a classical Monte Carlo (UppASD) it orders at 307 K, against 664 K in mean field. In two directions or three the order has next to no stiffness against a slow twist, since its couplings are weak there, or cancel. The Monte Carlo's figure then rests on what little holds the order together, and on the shape of the sample that was simulated, so it isn't given as a value. Whether and where the real crystal orders would also depend on quantum fluctuations and on the anisotropy, which is left out.", "The response is on a k-mesh of 896 points, with a smearing of 0.1 eV.", "A metal's distant couplings converge slowly. In our test on 142 metals of up to 16 atoms, by the force theorem, a k-mesh 1.5 times as fine, with the couplings faded out by 36 Å, changed the mean-field temperature by a median 1%. It changed those stiffnesses and magnon speeds that we would give as values by a median 3%, and one in ten by over 14%, and it reversed the order's stability against small turns in 9 of the metals.", "The remaining notes are on the crystal's structure and ground state.", "The energy above the hull isn't given, since it didn't pass our checks."]}, "run_times": {"this_property": ["r²SCAN single point (9 atoms, 200 k-points, spin-polarised, light settings): 24 s on 4 vCPUs (Intel Xeon).", "r²SCAN single point with exchange couplings (9 atoms, 896 k-points, spin-polarised): 4.3 min on 16 vCPUs (Intel Xeon).", "UppASD, classical Heisenberg Monte Carlo temperature scan with the model's ground state and spin waves (3 spins and 1,983 couplings per cell, supercells of some thousands of spins): 6.8 min on 4 vCPUs (AMD EPYC).", "Together these used 98 vCPU-minutes."]}}